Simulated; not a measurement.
{"formula": "Ca5YAu6", "space_group": "Immm", "property": "Mössbauer parameters", "of": {"nucleus": "197Au"}, "method": {"name": "r²SCAN", "program": "dft", "known_error": "In our tests on ten salts, and no alloy, its splittings missed the measured ones by 0.4 mm/s on average, and by as much where they were small."}, "notes": ["Spin–orbit coupling is left out, which can move the gradients at and beside Au. In our tests it moved some heavy elements' by next to nothing, and Bi's in Bi₂Se₃ by over half.", "The line was fitted to shifts from −1.47 to +2.45 mm/s, so one outside that range may be further off."], "caution": "Some of these results are doubtful; see the notes after them.", "structure": {"cell": {"a": 5.101, "b": 7.166, "c": 15.336}, "sites": [["Ca", "2a", 0, 0, 0], ["Ca", "4i", 0, 0, 0.3286], ["Ca", "4j", 0.5, 0, 0.1645], ["Y", "2d", 0.5, 0, 0.5], ["Au", "4h", 0, 0.2316, 0.5], ["Au", "8l", 0, 0.2573, 0.1612]], "relaxed_in": "r²SCAN", "starting_structure": "a calculated one from the Alexandria database"}, "values": {"sites": {"Au1": {"isomer_shift_mm_per_s": null, "quadrupole_splitting_mm_per_s": null}, "Au2": {"isomer_shift_mm_per_s": null, "quadrupole_splitting_mm_per_s": null}}}, "ground_state": {"method": "r²SCAN", "program": "dft", "energy_above_hull_meV_per_atom": 33, "magnetic_order": "none"}, "notes_on_the_results": {"notes": ["The parameters are for atoms at rest. They are calculated with harder PAW data than usual. Velocities are for the γ ray of 77.3 keV. A site's number counts its element's sites in the structure's order.", "At Au1 the isomer shift comes out as +6.19 mm/s.", "At Au1 the quadrupole splitting comes out as 0.42 mm/s in size. That isn't given as a value, since a coarser mesh of k-points changes it by 0.14 mm/s.", "At Au2 the isomer shift comes out as +6.57 mm/s.", "At Au2 the quadrupole splitting comes out as 0.19 mm/s in size. That isn't given as a value, since a coarser mesh of k-points changes it by 0.17 mm/s.", "The isomer shift is against a source in Pt, from the density at the nucleus by a straight line that is fitted to the measured shifts of 12 sites. It misses those by nearly a fifth of their range, so the shift isn't given as a value."]}, "run_times": {"this_property": ["r²SCAN single point with electric field gradients, 2 runs (12 atoms, 800 eV cutoff): 30 s (320 k-points) and 40 s (648 k-points) on 16 vCPUs (AMD EPYC)."]}}